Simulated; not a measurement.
{"formula": "Rb2Po", "space_group": "Fm-3m", "property": "relaxed structure and formation energy", "method": {"name": "r²SCAN+rVV10", "program": "our DFT code", "known_error": "On compounds with a large volume per atom in our tests, it missed measured formation enthalpies by 0.06 eV per atom and volumes by 1.7% on average."}, "notes": ["A learned potential took the relaxation's first steps, and DFT finished it. No distortion of lower symmetry was looked for, except any that an order of spins or orbitals brings, so the crystal may be unstable against one.", "The values with spin–orbit coupling rest on a further run, with no atom moved. All the others leave it out. In our tests on six compounds, our DFT code and VASP differed by 0.01 eV per atom on average in the coupling's effect on the formation energy.", "The hull is built from a list of measured and predicted phases of these elements, in the same method. Most of those were relaxed by a learned potential and then loosely by DFT, which in a few left the potential's cell as it was.", "Without spin–orbit coupling, which lowers free atoms of Tl, Pb, Bi and Po, the cohesive energy is too high.", "The density takes Po's mass number as 209.", "Nearly all the compounds of Po from which the hull is built are copies of like elements' compounds, so a missing competing phase is likelier than usual.", "Polonium has no stable isotope, so this crystal is radioactive.", "Without spin–orbit coupling, the gap in r²SCAN+rVV10 of a compound of Pb, Bi or Po can be far wider than the real one, as it is in PbTe and Bi₂Te₃.", "With spin–orbit coupling a gap in r²SCAN+rVV10 is usually too narrow, so it needn't be nearer the real one than the gap without."], "values": {"formation_energy_eV_per_atom": -1.058, "energy_above_hull_meV_per_atom": 9, "cohesive_energy_eV_per_atom": 2.43, "band_gap_eV": 1.78, "gap_is_direct": false, "least_direct_gap_eV": 1.97, "density_g_per_cm3": 3.9, "volume_Å3_per_atom": 53.96, "magnetic_order": "none", "formation_energy_with_spin_orbit_eV_per_atom": -0.994, "band_gap_with_spin_orbit_eV": 1.25, "least_direct_gap_with_spin_orbit_eV": 1.45, "dimensions_of_bonding": 3, "is_polar": false, "nearest_neighbours_Å": {"Rb–Po": 3.75}, "neighbours": {"Rb": "4 Po at 3.75 Å and 6 Rb at 4.33 Å", "Po": "8 Rb at 3.75 Å [cube]"}, "lowest_mixture_of_other_formulas": [{"formula": "Rb5Po3", "space_group": "I4/mcm", "share_of_atoms": 0.533, "formation_energy_eV_per_atom": -1.044, "structure_is_by_analogy": true}, {"formula": "Rb5Po2", "space_group": "Ibam", "share_of_atoms": 0.467, "formation_energy_eV_per_atom": -0.828, "structure_is_by_analogy": true}], "energy_above_that_mixture_meV_per_atom": -115}, "structure": {"cell": {"a": 8.652}, "sites": [["Rb", "8c", 0.25, 0.25, 0.25], ["Po", "4a", 0, 0, 0]], "relaxed_in": "r²SCAN+rVV10", "before_relaxation": {"source": "a guess, made by putting other elements into another crystal's structure, with its cell estimated from like compounds, by learned potentials and a fit to DFT's volumes", "space_group": "Fm-3m", "cell": {"a": 8.676}, "sites": [["Rb", "8c", 0.25, 0.25, 0.25], ["Po", "4a", 0, 0, 0]]}}, "notes_on_the_results": {"notes": ["The formation energy is relative to bcc Rb and simple cubic Po.", "The crystal lies 9 meV per atom above another structure of this formula, one built by analogy with a form of Rb₂Te, in space group Pnma. That structure has a formation energy of −1.068 eV per atom and 48.7 Å³ per atom, and is listed with 12 atoms in its primitive cell. On its own mesh of k-points, that structure's gap is 1.6 eV in r²SCAN+rVV10.", "The relaxed crystal is itself among the listed phases, one built by analogy with a form of Rb₂Te.", "No moments survive from a start with parallel spins.", "The band gap is indirect, from X to Γ. The least direct gap lies at Γ."]}, "run_times": {"relaxation_and_ground_state": ["The learned potential PET-MAD, first guess at the structure, which DFT may not use (3 atoms): 13 s on 4 vCPUs (AMD EPYC).", "Our DFT code, r²SCAN+rVV10 single point, 2 runs (3 atoms, 4×4×4 k-mesh): 5 s and 16 s (spin-polarised) on 4 vCPUs (AMD EPYC).", "Our DFT code, r²SCAN+rVV10 relaxation, 2 runs (3 atoms): 12 s (6×6×6 k-mesh, 2 steps) and 39 s (4×4×4 k-mesh, 9 steps) on 4 vCPUs (AMD EPYC).", "Our DFT code, r²SCAN+rVV10 single point with band energies, 2 runs (3 atoms, 4×4×4 k-mesh): 7 s (bands at 32 k-points) and 7 s (bands at 12 k-points) on 4 vCPUs (AMD EPYC).", "Our DFT code, r²SCAN+rVV10+SOC single point with band energies (3 atoms, 4×4×4 k-mesh, bands at 8 k-points): 21 s on 4 vCPUs (AMD EPYC).", "Our DFT code, r²SCAN+rVV10+SOC single point with band energies (3 atoms, 4×4×4 k-mesh, with a search for the band edges over many further k-points): 15 s on 16 vCPUs (AMD EPYC).", "Together these used 12 vCPU-minutes."]}}